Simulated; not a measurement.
{"formula": "SrCuZrS3", "space_group": "Cmcm", "property": "magnetic ground state among collinear orders", "method": {"name": "r²SCAN", "program": "dft", "known_error": "On metals with no moment on V to Ni or in an f shell in our tests, it told rightly whether a magnet has a net moment or is an antiferromagnet in 4 of 7, gave moments to 7 of 18 that have no magnetic order, and made weak magnets' moments several times too large. Its competing phases and elements may have used any of our builds. Put on one zero, their energies agreed within 0.13 meV per atom in nine of ten, but about one magnetic run in fifty ended in another state."}, "notes": ["The moments are spins alone, and a site's is that within a sphere whose radius is about 0.4 of its atom's shortest bond.", "The polarisation is averaged over about 0.1 eV."], "caution": "Some of these results are doubtful; see the notes after them.", "values": {"magnetic_order": "ferromagnetic", "kind_of_order_is_decided_in_this_method": false, "net_moment_μB_per_formula_unit": 0.46, "magnetisation_T": 0.044, "site_moments_μB": {"Zr": 0.24}, "spin_polarisation_at_fermi_level_percent": 64, "list_of_orders": [{"order": "spins opposed in none of the Zr–Zr pairs at 3.79 Å, all at 4.89 Å and all at 6.80 Å", "energy_meV_per_magnetic_atom": -0.9}, {"order": "spins opposed in none of the Zr–Zr pairs at 3.79 Å, half at 4.89 Å and none at 6.80 Å", "energy_meV_per_magnetic_atom": -0.6}, {"order": "spins opposed in none of the Zr–Zr pairs at 3.79 Å, all at 4.89 Å and none at 6.80 Å", "energy_meV_per_magnetic_atom": -0.1}, {"order": "parallel spins", "energy_meV_per_magnetic_atom": 0}, {"order": "spins opposed in all of the Zr–Zr pairs at 3.79 Å, none at 4.89 Å and half at 6.80 Å", "energy_meV_per_magnetic_atom": 5.0}]}, "structure": {"cell": {"a": 3.787, "b": 13.066, "c": 9.789}, "sites": [["Sr", "4c", 0, 0.2462, 0.25], ["Cu", "4c", 0, 0.5277, 0.25], ["Zr", "4a", 0, 0, 0], ["S", "4c", 0, 0.9242, 0.25], ["S", "8f", 0, 0.3667, 0.5625]], "relaxed_in": "r²SCAN", "starting_structure": "a calculated one from the Alexandria database"}, "ground_state": {"method": "r²SCAN", "program": "dft", "energy_above_hull_meV_per_atom": 105}, "notes_on_the_results": {"notes": ["By their coarse meshes of k-points, the list's energies can be several meV off.", "The magnetic order is undecided, since the lowest states are too close to rank with confidence. One of them has opposed spins and no net moment, and the values are for another. DFT often gives a metal weak moments that the real one lacks, so this one's may not be real.", "This is the lowest state found from ten collinear starts. The list's distances and energies, per Zr, are from rougher runs with fewer k-points, on the structure relaxed from parallel spins. With the full k-points, and relaxed only where that promised a gain, the best other state lies 2.7 meV per Zr higher. The list leaves out further states, from +2.3 up."]}}